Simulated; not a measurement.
{"formula": "SrRh2F11", "space_group": "I4/mcm", "property": "surface energy and band edges", "of": {"face": "(1 1 0)", "terminations": ["RhF4, with F at 0.47 Å beneath it as cut", "4 F, with Rh2F4 at 1.34 Å beneath it as cut"]}, "method": {"name": "r²SCAN on a slab, with HSE06 for the band edges that are marked so", "program": "dft", "known_error": "Magnets with a gap are untested, and on ten faces of other crystals ionisation energies were on average 0.8 eV too low in r²SCAN and 0.4 eV off in HSE06, and up to 1.7 and 1.1 too low."}, "notes": ["Those differ slightly, which adds to the error of any difference between the runs, and can by itself fail a check.", "The slab was started in the crystal's magnetic order, and no other was tried at the face.", "The band edges given are the crystal's own.", "The surface stress is rough: in our test on one face of a metal, it went from 0.8 to 1.9 N/m with the mesh and the thickness.", "The moments are sizes, for each element's outermost atoms, however deep those lie. Each is within a sphere whose radius is about 0.4 of its atom's shortest bond, so a change in that bond at the face changes the value by that alone.", "The cut breaks 6.0 Sr–F (2.49 to 2.54 Å) and 1.5 Rh–F (2.00 Å) bonds per nm², for the two new faces together.", "The slab's two sides differ, so its energy and stress are their means, and any pair of numbers is in the order of the terminations.", "The slab's atoms weren't shaken in DFT, so any distortion that orders the orbitals at the face may have been missed. In our tests with a U on six faces whose ions have a choice of orbitals, shaking lowered two surface energies, by 12 and 23%.", "The slab is bare and stoichiometric. A learned potential (PET-OMat) chose its cut and starting positions, from which r²SCAN relaxed it, with its middle held. A reconstruction may have been missed.", "The remaining notes are on the crystal's structure and ground state.", "r²SCAN can choose the wrong magnetic order, or give one to a crystal that really has none."], "caution": "Some of these results are doubtful; see the notes after them.", "values": {"mean_surface_energy_J_per_m2": 0.34, "ionisation_energy_eV": [6.28, 8.95], "electron_affinity_eV": [6.16, 8.83], "ionisation_energy_hse06_eV": [6.53, 9.73], "electron_affinity_hse06_eV": [6.01, 9.2], "work_function_eV": [6.22, 8.89], "mean_tensile_surface_stress_averaged_over_directions_N_per_m": 0.2, "outer_atoms_move_out_from_slab_middle_A": [{"Rh": -0.03, "F": 0.04}, {"F": 0.0}], "moment_within_spheres_of_topmost_atoms_μB": [{"Rh": 0.38}, {"Rh": 0.96}], "their_moment_within_spheres_in_the_crystal_μB": [{"Rh": 0.78}, {"Rh": 0.74}]}, "structure": {"cell": {"a": 8.948, "c": 10.621}, "sites": [["Sr", "4a", 0, 0, 0.25], ["Rh", "8h", 0.1573, 0.6573, 0], ["F", "4d", 0, 0.5, 0], ["F", "8h", 0.3017, 0.8017, 0], ["F", "32m", 0.0551, 0.2339, 0.3746]], "relaxed_in": "r²SCAN", "starting_structure": "a calculated one from the Alexandria database", "slab": {"atoms": 84, "thickness_A": 19.0, "surface_cell": {"a": 8.26, "b": 8.26, "gamma": 100.0}}}, "ground_state": {"method": "r²SCAN", "program": "dft", "energy_above_hull_meV_per_atom": 20, "magnetic_order": "ferromagnetic", "kind_of_order_is_decided_in_this_method": false}, "notes_on_the_results": {"notes": ["The slab has next to no gap. That may be because its faces have states of their own or charge passes between them, but also because its d or f electrons have filled other orbitals than in the crystal, so all its values are doubtful.", "HSE06 was run on a mesh that is coarse for a slab with no gap, so its band edges are less sure.", "HSE06 changes the step in potential across the face by 0.5 eV, far more than usual, so its band edges are less sure.", "Another cut of this face gives 0.29 J/m², as the mean of its two sides.", "The remaining notes are on the crystal's structure and ground state.", "The magnetic order is undecided, since no other order was obtained on this structure.", "A distortion to a lower symmetry shifts atoms by up to 0.06 Å, which is averaged out in the structure that is given.", "Without a U, the gap in r²SCAN of a compound with moments on an open d shell can be several times too narrow.", "The ground state leaves out spin–orbit coupling, which is strong on Rh, and can change or remove the moments, and with them the order and any gap."]}, "run_times": {"this_property": ["The learned potential PET-OMat, first guess at the structure, which DFT may not use (28 atoms): 14 s on 4 vCPUs (AMD EPYC).", "The learned potential PET-OMat, screening and relaxations of candidate slabs, 4 runs: from 2.6 min (at most 96 atoms, 1 face) to 11 min (at most 200 atoms, 7 faces) on 16 vCPUs (AMD EPYC), summing to 26 min.", "r²SCAN single point, 23 runs (spin-polarised): from 59 s (28 atoms, 80 k-points) to 44 min (84 atoms, 49 k-points, cell with vacuum) on 16 vCPUs, summing to 4.2 h.", "r²SCAN relaxation in a fixed cell, 12 runs (spin-polarised, cell with vacuum): from 2.2 min (56 atoms, 9 k-points, 8 steps) to 16 min (84 atoms, 6 k-points, 20 steps) on 16 vCPUs, summing to 93 min.", "HSE06 single point with band energies, 2 runs (28 atoms, 16 k-points, spin-polarised): 2.8 min (bands at 3 k-points) and 3.1 min (bands at 5 k-points) on 16 vCPUs (AMD EPYC).", "PBEsol+U single point, 2 runs (28 atoms, 2×2×2 k-mesh, spin-polarised): 40 s to 4.0 min each on 4 vCPUs (AMD EPYC).", "PBEsol+U search for the lowest filling of the orbitals (28 atoms, 2×2×2 k-mesh, spin-polarised, light settings): 18 min on 4 vCPUs (AMD EPYC).", "PBEsol+U single point, 3 runs (28 atoms, 2×2×2 k-mesh, spin-polarised): 15 to 52 s each on 4 vCPUs (AMD EPYC), summing to 86 s.", "HSE06 single point with band energies (28 atoms, 16 k-points, bands at 3 k-points, spin-polarised): 5.0 min on 16 vCPUs (AMD EPYC).", "r²SCAN single point with band energies (28 atoms, 16 k-points, bands at 1 k-point, spin-polarised): 55 s on 4 vCPUs (Intel Xeon).", "r²SCAN single point with band energies, 3 runs (spin-polarised): from 34 s (28 atoms, 4×4×4 k-mesh, bands at 1 k-point) to 26 min (84 atoms, 49 k-points, bands at 13 k-points, cell with vacuum) on 16 vCPUs, summing to 34 min.", "HSE06 single point, 3 runs (56 atoms, 9 k-points, spin-polarised, cell with vacuum): 11 to 14 min each on 16 vCPUs, summing to 37 min.", "HSE06 single point, with its SCF unconverged (84 atoms, 6 k-points, spin-polarised, cell with vacuum): 26 min on 32 vCPUs (Intel Xeon).", "HSE06 single point, unfinished (84 atoms, 6 k-points, spin-polarised, cell with vacuum): 10 h on 32 vCPUs (Intel Xeon).", "Together these used 456 vCPU-hours.", "These runs were for 4 cuts of its faces together."]}}